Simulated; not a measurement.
{"formula": "Sr2Pd2Ge", "space_group": "Fdd2", "property": "electric field gradients and quadrupole couplings", "method": {"name": "r²SCAN", "program": "our DFT code", "known_error": "In our tests on 74 crystals, 83 quadrupole couplings of various elements lay typically 10% from the measured ones, and within 25% four times in five, though small ones can be far off."}, "notes": ["The gradients are for atoms at rest. Vzz is the tensor's principal value of largest size. A coupling is the size of eQVzz/h, for the isotope's tabulated quadrupole moment Q (Stone, IAEA, INDC(NDS)-0833, 2021).", "The gradient at Pd is what is left of large parts that cancel. In our repeats of gradients over 0.3 × 10²¹ V/m² that passed our other checks, our DFT code's and VASP's sizes differed by over a quarter at 3 of 36 sites of Pd and 12 of 55 of Pt."], "caution": "Some of these results are doubtful; see the notes after them.", "values": {"sites": {"Sr": {"Vzz_1e21_V_per_m2": -6.8, "asymmetry": 0.74, "isotope": "87Sr", "quadrupole_coupling_size_MHz": 50.2, "highest_NQR_line_MHz": 7.97}, "Pd": {"Vzz_1e21_V_per_m2": -13.0, "asymmetry": 0.81, "isotope": "105Pd", "quadrupole_coupling_size_MHz": 208, "highest_NQR_line_MHz": 56.7}, "Ge": {"Vzz_1e21_V_per_m2": -2.97, "asymmetry": 0.93, "Vzz_axis": "at 35° to its shortest bond (to Pd)", "isotope": "73Ge", "quadrupole_coupling_size_MHz": 14.1, "highest_NQR_line_MHz": 2.18}}}, "structure": {"cell": {"a": 10.353, "b": 15.76, "c": 5.863}, "sites": [["Sr", "16b", 0.0834, 0.2025, 0], ["Pd", "16b", 0.0911, 0.1268, 0.4974], ["Ge", "8a", 0, 0, 0.2716]], "relaxed_in": "r²SCAN", "starting_structure": "a calculated one, made by putting other elements into a structure from the Materials Project or the Crystallography Open Database and relaxing it with the learned potential PET-OMat"}, "ground_state": {"method": "r²SCAN", "program": "our DFT code", "energy_above_hull_meV_per_atom": 0, "magnetic_order": "none"}, "notes_on_the_results": {"notes": ["By Löwdin's projections, Ge's p orbital along the axis of Vzz holds 1.07 electrons, and the two across it 1.03 each on average. These counts move charge from anions to cations, so they compare only between sites with like neighbours, and to about 0.03 electron. In our tests an imbalance of under 0.2 electron followed the gradient poorly.", "At Sr and Pd, a coarser mesh of k-points may change the gradient by up to a quarter, or by 0.04 × 10²¹ V/m² where it is small.", "Where the asymmetry is near 1, Vzz's sign and axis say little."]}, "run_times": {"this_property": ["Our DFT code, r²SCAN single point with electric field gradients, 2 runs (10 atoms): 21 s (768 k-points) and 38 s (2,025 k-points) on 16 vCPUs (AMD EPYC).", "Our DFT code, r²SCAN single point (10 atoms, 480 k-points): 23 s on 16 vCPUs (AMD EPYC).", "Together these used 22 vCPU-minutes."]}}